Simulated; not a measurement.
{"material": "Pb on N-terminated diamond(111)", "family": "contacts to diamond", "design": {"semiconductor": "diamond", "face": "(111)", "contact": "Pb", "termination": "N"}, "name": "Pb on N-terminated diamond(111)", "semiconductor": "diamond", "semiconductor_face": "(111)", "contact": "Pb", "contact_structure": "fcc", "contact_space_group": "Fm-3m", "spin": "none, so any magnetic order is left out", "terminating_element": "N", "segregated_element": null, "method": "Periodic cells of alternating semiconductor and contact, each with two interfaces and its own orientation of the contact, which takes the strain. The learned potential PET-MAD chose each cell's endings and arrangement. Our DFT code then relaxed all but the semiconductor's middle in r²SCAN (PAW, 480 eV). A barrier joins r²SCAN's Fermi level to the bulk's HSE06 band edges through the electrostatic potential in that middle, with spin–orbit coupling in the valence edge. It and the interface energy are means of the cell's two interfaces. The interface energy is against the bulk semiconductor and the strained contact, whose strain energy is the learned potential's, at the chemical potentials given, which are in the middle of any range that is left free, and against the pure element for any added atoms. That with no reservoir has each cell at the potentials that favour it least, of those that the two crystals allow. A relaxation has settled once its forces are under 0.12 eV/Å and the next step promises under 0.03 eV, or once they are under 0.35 eV/Å and two steps have gained under 0.03 eV.", "check_against_measurements": {"summary": "This method failed its comparison with measurements on such contacts. Against published hole barriers of 38 contacts on bare or terminated diamond, it was 0.62 eV off (root mean square), and 0.31 eV too high on average. The difference between two contacts or terminations was 0.66 eV off, which ties with the 0.67 eV of predicting none. Compounds and interface energies are unchecked. That comparison came before terminated faces were made to keep their order, and a rerun of most of those cases was no better. The calculated gap is 5.30 eV, against a measured 5.47 (as quoted by Baumann and Nemanich, Journal of Applied Physics 83, 2072, 1998). So these values are this method's, and aren't known to be a real contact's.", "properties": {}}, "notes": ["every interface is clean and at 0 K; the search lets the outer 3 to 4 Å of each crystal mix, which for a reactive metal can take up most or all of the contact, as that may be only 11 Å thick", "the search is short and can miss the lowest arrangement, and the barriers have no image lowering or band bending", "the k-mesh is shifted to leave out the zone's centre, so states at a band's very edge aren't sampled; a negative barrier means that the Fermi level lies in the band, and its size is rough", "VASP supplied the band edges' small steps from the k-mesh to the true extrema, and the spin–orbit shift", "each face has one terminating atom for each of its outer atoms, and the search favoured arrangements that keep that layer on it under the contact"], "caution": "Some of these results are doubtful; see the notes after them.", "electron_barrier_eV": 0.62, "hole_barrier_eV": 4.68, "hse06_band_gap_eV": 5.3, "interface_energy_J_per_m2": 3.2, "interface_energy_with_no_reservoir_J_per_m2": 3.2, "values_are": "means over the cells", "cells_without_a_result": 0, "barrier_standard_error_eV": 0.1, "barrier_standard_error_is": "from the 0.17 eV by which such a contact's cells usually scatter", "chemical_potentials_against_the_elements_eV": {"C": 0.0, "Pb": 0.0}, "cells": [{"contact_face": "(111)", "contact_strains_percent": [6.9, 6.9], "area_angstrom2": 49.4, "formula": "C144N18Pb24", "electron_barrier_eV": 0.62, "hole_barrier_eV": 4.68, "interface_energy_J_per_m2": 3.27, "k_mesh": [4, 4, 1], "largest_force_eV_per_angstrom": 0.109, "relaxation_settled": true, "thickest_mixed_layer_angstrom": 0.0, "contact_atoms": 24, "contact_atoms_over_3.6_angstrom_from_the_semiconductors": 24, "structure_from_the_learned_potential": {"lattice_angstrom": [[7.553, 0.0, 0.0], [-3.777, 6.541, 0.0], [-1.183, 0.999, 36.153]], "species": ["Pb", "Pb", "Pb", "Pb", "Pb", "Pb", "Pb", "Pb", "N", "N", "N", "N", "N", "N", "N", "N", "N", "C", "C", "C", "C", "C", "C", "C", "C", "C", "C", "C", "C", "C", "C", "C", "C", "C", "C", "C", "C", "C", "C", "C", "C", "C", "C", "C", "C", "C", "C", "C", "C", "C", "C", "C", "C", "C", "C", "C", "C", "C", "C", "C", "C", "C", "C", "C", "C", "C", "C", "C", "C", "C", "C", "C", "C", "C", "C", "C", "C", "C", "C", "C", "C", "C", "C", "C", "C", "C", "C", "C", "C", "C", "C", "C", "C", "C", "C", "C", "C", "C", "C", "C", "C", "C", "C", "C", "C", "C", "C", "C", "C", "C", "C", "C", "C", "C", "C", "C", "C", "C", "C", "C", "C", "C", "C", "C", "C", "C", "C", "C", "C", "C", "C", "C", "C", "C", "C", "C", "C", "C", "C", "C", "C", "C", "C", "C", "C", "C", "C", "C", "C", "C", "C", "C", "C", "C", "C", "C", "C", "C", "C", "C", "C", "N", "N", "N", "N", "N", "N", "N", "N", "N", "Pb", "Pb", "Pb", "Pb", "Pb", "Pb", "Pb", "Pb", "Pb", "Pb", "Pb", "Pb", "Pb", "Pb", "Pb", "Pb"], "cartesian_positions_angstrom": [[-2.157, 5.587, -14.216], [1.506, 5.469, -14.024], [-0.226, 2.542, -13.945], [3.306, 2.497, -13.977], [5.741, 0.986, -11.291], [1.569, 1.044, -11.408], [3.655, 4.68, -11.394], [-0.534, 4.722, -11.302], [1.258, 0.725, -8.48], [3.773, 5.085, -8.476], [-1.251, 5.085, -8.475], [0.004, 2.908, -8.472], [6.287, 0.731, -8.479], [2.517, 2.904, -8.472], [5.038, 2.909, -8.471], [3.775, 0.732, -8.468], [1.259, 5.092, -8.474], [-2.515, 5.81, -7.962], [1.264, 3.636, -7.956], [0.0, 1.458, -7.959], [3.777, 3.624, -7.956], [2.512, 5.815, -7.952], [2.518, 1.454, -7.95], [-1.257, 3.628, -7.945], [0.005, 5.823, -7.95], [5.026, 1.461, -7.953], [-2.52, 5.814, -6.427], [1.255, 3.631, -6.424], [2.516, 5.814, -6.42], [3.776, 3.635, -6.423], [-0.002, 1.452, -6.424], [-0.002, 5.816, -6.422], [-1.26, 3.636, -6.415], [2.518, 1.452, -6.417], [5.034, 1.454, -6.421], [7.549, 0.001, -5.913], [5.034, 4.36, -5.91], [-1.262, 6.54, -5.91], [1.257, 2.181, -5.909], [2.514, 4.359, -5.913], [-0.001, 4.362, -5.909], [6.292, 2.181, -5.911], [5.032, 0.002, -5.911], [3.777, 2.183, -5.906], [-3.773, 6.538, -4.368], [-0.002, 4.359, -4.366], [6.291, 2.184, -4.368], [1.264, 2.181, -4.364], [-1.262, 6.541, -4.366], [-2.515, 4.366, -4.366], [2.514, 4.361, -4.366], [5.036, 0.002, -4.366], [3.778, 2.178, -4.366], [5.031, 2.912, -3.854], [3.777, 5.086, -3.86], [6.299, 0.727, -3.86], [0.003, 2.906, -3.857], [-1.257, 5.089, -3.855], [1.256, 0.727, -3.857], [2.521, 2.91, -3.854], [1.254, 5.086, -3.857], [3.777, 0.724, -3.852], [5.036, 2.907, -2.313], [3.777, 5.088, -2.313], [6.294, 0.727, -2.313], [0.0, 2.907, -2.313], [-1.259, 5.088, -2.313], [1.259, 0.727, -2.313], [2.518, 2.907, -2.313], [1.259, 5.088, -2.313], [3.777, 0.727, -2.313], [-1.259, 3.634, -1.799], [-2.518, 5.814, -1.799], [0.0, 1.454, -1.799], [1.259, 3.634, -1.799], [0.0, 5.814, -1.799], [2.518, 1.454, -1.799], [3.777, 3.634, -1.799], [2.518, 5.814, -1.799], [5.036, 1.454, -1.799], [-1.259, 3.634, -0.257], [-2.518, 5.814, -0.257], [0.0, 1.454, -0.257], [1.259, 3.634, -0.257], [0.0, 5.814, -0.257], [2.518, 1.454, -0.257], [3.777, 3.634, -0.257], [2.518, 5.814, -0.257], [5.036, 1.454, -0.257], [0.0, 4.361, 0.257], [-1.259, 6.541, 0.257], [1.259, 2.18, 0.257], [2.518, 4.361, 0.257], [1.259, 6.541, 0.257], [3.777, 2.18, 0.257], [5.036, 4.361, 0.257], [0.0, 0.0, 0.257], [-1.259, 2.18, 0.257], [0.0, 4.361, 1.799], [-1.259, 6.541, 1.799], [1.259, 2.18, 1.799], [2.518, 4.361, 1.799], [1.259, 6.541, 1.799], [3.777, 2.18, 1.799], [5.036, 4.361, 1.799], [0.0, 0.0, 1.799], [-1.259, 2.18, 1.799], [1.259, 5.088, 2.313], [3.777, 0.727, 2.313], [2.518, 2.907, 2.313], [3.777, 5.088, 2.313], [6.294, 0.727, 2.313], [5.036, 2.907, 2.313], [-1.259, 5.088, 2.313], [1.259, 0.727, 2.313], [0.0, 2.907, 2.313], [1.261, 5.091, 3.857], [3.776, 0.729, 3.855], [2.518, 2.903, 3.855], [3.775, 5.087, 3.857], [6.293, 0.722, 3.857], [5.037, 2.912, 3.855], [-1.26, 5.085, 3.855], [1.261, 0.728, 3.855], [-0.002, 2.908, 3.857], [-0.001, 1.452, 4.362], [-2.518, 5.815, 4.369], [-0.002, 5.815, 4.367], [5.036, 1.456, 4.364], [3.775, 3.633, 4.368], [1.26, 3.635, 4.364], [-1.258, 3.634, 4.37], [2.52, 5.813, 4.369], [2.517, 1.452, 4.365], [-0.001, 5.811, 5.91], [3.77, 3.633, 5.911], [-1.263, 3.634, 5.91], [-2.523, 5.813, 5.918], [-0.005, 1.448, 5.907], [5.033, 1.449, 5.912], [2.511, 5.811, 5.915], [2.517, 1.451, 5.903], [1.256, 3.635, 5.91], [2.514, 4.357, 6.428], [2.518, 0.001, 6.416], [1.252, 6.538, 6.424], [-0.003, 4.358, 6.417], [1.255, 2.176, 6.413], [-2.523, 4.357, 6.422], [3.772, 2.179, 6.42], [3.77, 6.541, 6.424], [-1.261, 2.178, 6.417], [-0.005, 4.35, 7.946], [2.524, -0.004, 7.946], [5.04, 4.36, 7.954], [1.25, 6.542, 7.958], [1.26, 2.174, 7.946], [3.785, 2.185, 7.954], [2.509, 4.351, 7.963], [6.289, 2.187, 7.948], [3.766, 6.538, 7.959], [-1.256, 5.085, 8.471], [-0.001, 2.898, 8.466], [3.773, 0.729, 8.469], [5.039, 2.913, 8.475], [2.515, 2.9, 8.467], [1.254, 0.715, 8.467], [3.771, 5.083, 8.477], [1.248, 5.086, 8.492], [6.287, 0.732, 8.483], [6.223, 1.084, 11.417], [2.112, 1.075, 11.365], [0.693, 4.795, 11.361], [4.144, 4.753, 11.442], [-1.623, 3.302, 13.971], [2.353, 3.263, 13.972], [4.115, 0.318, 14.07], [0.454, 0.21, 14.24], [2.32, 1.333, 16.904], [0.376, 4.438, 16.535], [5.913, 1.32, 16.805], [4.11, 4.346, 16.741], [0.314, 2.452, 19.438], [-1.474, 5.487, 19.285], [4.175, 2.356, 19.662], [2.127, 5.5, 19.368]]}, "structure_relaxed_in_r2scan": {"lattice_angstrom": [[7.553, 0.0, 0.0], [-3.777, 6.541, 0.0], [-1.025, 0.911, 37.967]], "species": ["Pb", "Pb", "Pb", "Pb", "Pb", "Pb", "Pb", "Pb", "N", "N", "N", "N", "N", "N", "N", "N", "N", "C", "C", "C", "C", "C", "C", "C", "C", "C", "C", "C", "C", "C", "C", "C", "C", "C", "C", "C", "C", "C", "C", "C", "C", "C", "C", "C", "C", "C", "C", "C", "C", "C", "C", "C", "C", "C", "C", "C", "C", "C", "C", "C", "C", "C", "C", "C", "C", "C", "C", "C", "C", "C", "C", "C", "C", "C", "C", "C", "C", "C", "C", "C", "C", "C", "C", "C", "C", "C", "C", "C", "C", "C", "C", "C", "C", "C", "C", "C", "C", "C", "C", "C", "C", "C", "C", "C", "C", "C", "C", "C", "C", "C", "C", "C", "C", "C", "C", "C", "C", "C", "C", "C", "C", "C", "C", "C", "C", "C", "C", "C", "C", "C", "C", "C", "C", "C", "C", "C", "C", "C", "C", "C", "C", "C", "C", "C", "C", "C", "C", "C", "C", "C", "C", "C", "C", "C", "C", "C", "C", "C", "C", "C", "C", "N", "N", "N", "N", "N", "N", "N", "N", "N", "Pb", "Pb", "Pb", "Pb", "Pb", "Pb", "Pb", "Pb", "Pb", "Pb", "Pb", "Pb", "Pb", "Pb", "Pb", "Pb"], "cartesian_positions_angstrom": [[-2.37, 5.768, -15.047], [1.645, 5.376, -15.046], [-0.061, 2.499, -14.986], [3.358, 2.394, -14.854], [5.816, 0.942, -12.461], [1.571, 1.076, -12.305], [3.668, 4.602, -12.305], [-0.64, 4.768, -12.44], [1.26, 0.726, -8.47], [3.777, 5.089, -8.469], [-1.258, 5.087, -8.471], [0.001, 2.908, -8.467], [6.295, 0.729, -8.471], [2.518, 2.906, -8.472], [5.034, 2.907, -8.47], [3.777, 0.727, -8.474], [1.259, 5.091, -8.47], [-2.515, 5.814, -7.968], [1.261, 3.637, -7.969], [0.001, 1.453, -7.968], [3.775, 3.635, -7.969], [2.518, 5.817, -7.968], [2.519, 1.453, -7.969], [-1.261, 3.634, -7.969], [-0.001, 5.816, -7.97], [5.034, 1.453, -7.97], [-2.517, 5.814, -6.424], [1.259, 3.634, -6.425], [2.517, 5.815, -6.423], [3.776, 3.634, -6.424], [-0.0, 1.454, -6.424], [0.0, 5.814, -6.426], [-1.259, 3.634, -6.424], [2.518, 1.454, -6.425], [5.036, 1.454, -6.425], [7.553, 0.0, -5.912], [5.035, 4.361, -5.912], [-1.258, 6.542, -5.912], [1.259, 2.18, -5.912], [2.517, 4.361, -5.913], [0.0, 4.361, -5.913], [6.294, 2.18, -5.912], [5.035, 0.0, -5.912], [3.777, 2.18, -5.912], [-3.776, 6.541, -4.369], [0.0, 4.36, -4.37], [6.295, 2.181, -4.369], [1.259, 2.18, -4.369], [-1.259, 6.541, -4.369], [-2.518, 4.361, -4.369], [2.518, 4.36, -4.369], [5.036, -0.0, -4.369], [3.777, 2.18, -4.368], [5.036, 2.907, -3.855], [3.776, 5.087, -3.855], [6.294, 0.727, -3.855], [0.0, 2.907, -3.854], [-1.258, 5.087, -3.855], [1.259, 0.727, -3.855], [2.517, 2.907, -3.854], [1.259, 5.087, -3.855], [3.776, 0.727, -3.855], [5.036, 2.907, -2.313], [3.777, 5.088, -2.313], [6.294, 0.727, -2.313], [0.0, 2.907, -2.313], [-1.259, 5.088, -2.313], [1.259, 0.727, -2.313], [2.518, 2.907, -2.313], [1.259, 5.088, -2.313], [3.777, 0.727, -2.313], [-1.259, 3.634, -1.799], [-2.518, 5.814, -1.799], [0.0, 1.454, -1.799], [1.259, 3.634, -1.799], [0.0, 5.814, -1.799], [2.518, 1.454, -1.799], [3.777, 3.634, -1.799], [2.518, 5.814, -1.799], [5.036, 1.454, -1.799], [-1.259, 3.634, -0.257], [-2.518, 5.814, -0.257], [0.0, 1.454, -0.257], [1.259, 3.634, -0.257], [0.0, 5.814, -0.257], [2.518, 1.454, -0.257], [3.777, 3.634, -0.257], [2.518, 5.814, -0.257], [5.036, 1.454, -0.257], [0.0, 4.361, 0.257], [-1.259, 6.541, 0.257], [1.259, 2.18, 0.257], [2.518, 4.361, 0.257], [1.259, 6.541, 0.257], [3.777, 2.18, 0.257], [5.036, 4.361, 0.257], [0.0, 0.0, 0.257], [-1.259, 2.18, 0.257], [0.0, 4.361, 1.799], [-1.259, 6.541, 1.799], [1.259, 2.18, 1.799], [2.518, 4.361, 1.799], [1.259, 6.541, 1.799], [3.777, 2.18, 1.799], [5.036, 4.361, 1.799], [0.0, 0.0, 1.799], [-1.259, 2.18, 1.799], [1.259, 5.088, 2.313], [3.777, 0.727, 2.313], [2.518, 2.907, 2.313], [3.777, 5.088, 2.313], [6.294, 0.727, 2.313], [5.036, 2.907, 2.313], [-1.259, 5.088, 2.313], [1.259, 0.727, 2.313], [0.0, 2.907, 2.313], [1.259, 5.088, 3.854], [3.777, 0.727, 3.854], [2.518, 2.907, 3.854], [3.777, 5.088, 3.854], [6.294, 0.727, 3.854], [5.036, 2.907, 3.854], [-1.259, 5.088, 3.854], [1.259, 0.727, 3.854], [0.0, 2.907, 3.854], [-0.0, 1.454, 4.369], [-2.518, 5.815, 4.369], [0.0, 5.815, 4.369], [5.036, 1.454, 4.369], [3.776, 3.634, 4.368], [1.259, 3.634, 4.369], [-1.259, 3.634, 4.369], [2.517, 5.815, 4.369], [2.518, 1.454, 4.369], [-0.0, 5.815, 5.912], [3.777, 3.634, 5.911], [-1.259, 3.634, 5.911], [-2.518, 5.814, 5.912], [0.0, 1.454, 5.912], [5.035, 1.454, 5.912], [2.518, 5.814, 5.912], [2.518, 1.454, 5.912], [1.259, 3.634, 5.911], [2.518, 4.36, 6.424], [2.518, 0.0, 6.424], [1.259, 6.542, 6.422], [-0.0, 4.361, 6.423], [1.259, 2.181, 6.423], [-2.518, 4.361, 6.424], [3.776, 2.181, 6.424], [3.776, 6.541, 6.424], [-1.259, 2.181, 6.423], [0.0, 4.362, 7.967], [2.518, -0.0, 7.968], [5.036, 4.362, 7.968], [1.258, 6.541, 7.967], [1.259, 2.179, 7.967], [3.777, 2.181, 7.968], [2.518, 4.36, 7.968], [6.295, 2.18, 7.967], [3.778, 6.541, 7.967], [-1.259, 5.088, 8.472], [0.0, 2.908, 8.466], [3.776, 0.728, 8.469], [5.036, 2.908, 8.468], [2.517, 2.906, 8.468], [1.26, 0.726, 8.468], [3.776, 5.088, 8.467], [1.26, 5.088, 8.468], [6.294, 0.726, 8.467], [6.085, 1.209, 12.206], [1.802, 1.226, 12.204], [0.77, 4.319, 12.243], [3.918, 4.843, 12.234], [-1.714, 3.487, 14.727], [2.422, 3.307, 14.851], [3.874, 0.167, 14.651], [0.275, 0.251, 14.988], [2.277, 1.145, 17.637], [0.513, 4.582, 17.506], [5.738, 1.407, 17.539], [4.159, 4.402, 17.636], [0.431, 2.222, 20.067], [-1.354, 5.586, 20.102], [4.42, 2.362, 20.38], [2.372, 5.464, 20.116]]}}, {"contact_face": "(111)", "contact_strains_percent": [-5.7, -5.7], "area_angstrom2": 38.4, "formula": "C112N14Pb20", "electron_barrier_eV": 0.62, "hole_barrier_eV": 4.68, "interface_energy_J_per_m2": 3.18, "k_mesh": [6, 6, 1], "largest_force_eV_per_angstrom": 0.165, "relaxation_settled": false, "thickest_mixed_layer_angstrom": 0.0, "contact_atoms": 20, "contact_atoms_over_3.6_angstrom_from_the_semiconductors": 20, "structure_from_the_learned_potential": {"lattice_angstrom": [[-1.259, 6.541, 0.0], [-5.035, -4.361, 0.0], [-0.993, 2.977, 35.552]], "species": ["Pb", "Pb", "Pb", "Pb", "N", "N", "N", "N", "N", "N", "N", "C", "C", "C", "C", "C", "C", "C", "C", "C", "C", "C", "C", "C", "C", "C", "C", "C", "C", "C", "C", "C", "C", "C", "C", "C", "C", "C", "C", "C", "C", "C", "C", "C", "C", "C", "C", "C", "C", "C", "C", "C", "C", "C", "C", "C", "C", "C", "C", "C", "C", "C", "C", "C", "C", "C", "C", "C", "C", "C", "C", "C", "C", "C", "C", "C", "C", "C", "C", "C", "C", "C", "C", "C", "C", "C", "C", "C", "C", "C", "C", "C", "C", "C", "C", "C", "C", "C", "C", "C", "C", "C", "C", "C", "C", "C", "C", "C", "C", "C", "C", "C", "C", "C", "C", "C", "C", "C", "C", "C", "C", "C", "C", "N", "N", "N", "N", "N", "N", "N", "Pb", "Pb", "Pb", "Pb", "Pb", "Pb", "Pb", "Pb", "Pb", "Pb", "Pb", "Pb", "Pb", "Pb", "Pb", "Pb"], "cartesian_positions_angstrom": [[-4.466, -2.345, -11.727], [-1.945, -0.188, -11.713], [-5.106, 0.911, -11.794], [-2.579, 3.052, -11.216], [-1.25, 5.089, -8.468], [-2.513, -1.45, -8.466], [-3.768, 0.726, -8.466], [-2.517, 2.912, -8.474], [-5.03, 2.909, -8.463], [-5.032, -1.453, -8.469], [-1.256, 0.726, -8.465], [-3.773, -0.726, -7.952], [-1.246, 3.642, -7.948], [-3.783, 3.645, -7.945], [-2.513, 1.446, -7.95], [-5.03, -2.907, -7.947], [-5.028, 1.455, -7.947], [-1.25, -0.726, -7.947], [-1.256, 3.636, -6.417], [-3.773, -0.726, -6.417], [-3.772, 3.636, -6.415], [-2.516, 1.458, -6.417], [-5.031, -2.907, -6.416], [-1.254, -0.723, -6.416], [-5.031, 1.456, -6.416], [-5.032, 0.003, -5.906], [-1.254, 2.182, -5.905], [-2.513, 0.002, -5.905], [-2.513, 4.364, -5.904], [-3.774, -2.179, -5.905], [-1.254, 6.543, -5.905], [-3.774, 2.183, -5.904], [-3.773, -2.179, -4.364], [-3.774, 2.182, -4.363], [-5.033, 0.001, -4.363], [-2.516, 0.001, -4.363], [-5.033, -4.36, -4.364], [-2.515, 4.362, -4.362], [-1.256, 2.182, -4.362], [-5.033, -1.453, -3.852], [-1.257, 5.089, -3.853], [-3.774, 0.727, -3.853], [-5.033, 2.909, -3.851], [-1.257, 0.728, -3.854], [-2.514, 2.91, -3.853], [-2.514, -1.452, -3.854], [-5.036, -1.454, -2.313], [-1.259, 5.088, -2.313], [-3.777, 0.727, -2.313], [-5.036, 2.907, -2.313], [-1.259, 0.727, -2.313], [-2.518, 2.907, -2.313], [-2.518, -1.454, -2.313], [-3.777, -0.727, -1.799], [-5.036, 1.454, -1.799], [-2.518, 1.454, -1.799], [-3.777, 3.634, -1.799], [-5.036, -2.907, -1.799], [-1.259, 3.634, -1.799], [-1.259, -0.727, -1.799], [-3.777, -0.727, -0.257], [-5.036, 1.454, -0.257], [-2.518, 1.454, -0.257], [-3.777, 3.634, -0.257], [-5.036, -2.907, -0.257], [-1.259, 3.634, -0.257], [-1.259, -0.727, -0.257], [-2.518, 0.0, 0.257], [-3.777, 2.18, 0.257], [-1.259, 2.18, 0.257], [-2.518, 4.361, 0.257], [-3.777, -2.18, 0.257], [-5.036, 0.0, 0.257], [-1.259, 6.541, 0.257], [-2.518, 0.0, 1.799], [-3.777, 2.18, 1.799], [-1.259, 2.18, 1.799], [-2.518, 4.361, 1.799], [-3.777, -2.18, 1.799], [-5.036, 0.0, 1.799], [-1.259, 6.541, 1.799], [-1.259, 0.727, 2.313], [-2.518, 2.907, 2.313], [-5.036, -1.454, 2.313], [-1.259, 5.088, 2.313], [-2.518, -1.454, 2.313], [-3.777, 0.727, 2.313], [-5.036, 2.907, 2.313], [-1.258, 0.728, 3.852], [-2.516, 2.909, 3.854], [-5.036, -1.451, 3.852], [-1.258, 5.088, 3.853], [-2.517, -1.452, 3.853], [-3.777, 0.728, 3.853], [-5.036, 2.908, 3.853], [-3.776, -0.726, 4.365], [-1.258, -0.725, 4.365], [-5.035, 1.455, 4.364], [-1.258, 3.636, 4.366], [-2.518, 1.454, 4.366], [-5.035, -2.905, 4.365], [-3.777, 3.636, 4.365], [-3.777, -0.728, 5.909], [-3.775, 3.632, 5.908], [-1.258, -0.728, 5.908], [-5.036, 1.451, 5.907], [-2.516, 1.452, 5.909], [-5.035, -2.911, 5.908], [-1.257, 3.632, 5.907], [-3.777, 2.179, 6.419], [-3.776, -2.184, 6.42], [-2.516, 4.359, 6.42], [-5.034, -0.001, 6.42], [-1.256, 2.179, 6.419], [-2.517, -0.002, 6.421], [0.002, -0.002, 6.419], [-1.268, 6.533, 7.95], [-5.037, -0.002, 7.951], [-3.763, 2.171, 7.951], [-3.774, -2.171, 7.954], [-1.257, 2.181, 7.951], [-2.517, 4.361, 7.952], [-2.517, 0.002, 7.956], [-1.26, 5.086, 8.471], [-1.258, 0.726, 8.475], [-5.033, -1.455, 8.474], [-5.035, 2.901, 8.477], [-3.778, 0.723, 8.473], [-2.517, -1.452, 8.471], [-2.515, 2.906, 8.471], [-3.779, -3.791, 11.235], [-1.9, 1.628, 11.738], [-1.277, -1.625, 11.792], [-4.435, -0.542, 11.758], [-3.208, -2.0, 14.647], [-0.682, 0.193, 14.663], [-3.838, 1.288, 14.668], [-1.309, 3.456, 14.685], [-4.387, -3.213, 17.912], [-1.874, -1.033, 17.646], [-5.007, 0.068, 17.78], [-2.507, 2.229, 17.801], [-1.665, 6.429, 20.903], [-4.17, 4.257, 20.904], [-1.029, 3.173, 20.88], [-3.536, 0.978, 20.904]]}, "structure_relaxed_in_r2scan": {"lattice_angstrom": [[-1.259, 6.541, 0.0], [-5.035, -4.361, 0.0], [-0.669, 2.455, 37.574]], "species": ["Pb", "Pb", "Pb", "Pb", "N", "N", "N", "N", "N", "N", "N", "C", "C", "C", "C", "C", "C", "C", "C", "C", "C", "C", "C", "C", "C", "C", "C", "C", "C", "C", "C", "C", "C", "C", "C", "C", "C", "C", "C", "C", "C", "C", "C", "C", "C", "C", "C", "C", "C", "C", "C", "C", "C", "C", "C", "C", "C", "C", "C", "C", "C", "C", "C", "C", "C", "C", "C", "C", "C", "C", "C", "C", "C", "C", "C", "C", "C", "C", "C", "C", "C", "C", "C", "C", "C", "C", "C", "C", "C", "C", "C", "C", "C", "C", "C", "C", "C", "C", "C", "C", "C", "C", "C", "C", "C", "C", "C", "C", "C", "C", "C", "C", "C", "C", "C", "C", "C", "C", "C", "C", "C", "C", "C", "N", "N", "N", "N", "N", "N", "N", "Pb", "Pb", "Pb", "Pb", "Pb", "Pb", "Pb", "Pb", "Pb", "Pb", "Pb", "Pb", "Pb", "Pb", "Pb", "Pb"], "cartesian_positions_angstrom": [[-4.463, -2.435, -12.308], [-1.949, -0.274, -12.308], [-4.97, 0.786, -13.065], [-2.459, 2.956, -12.96], [-1.261, 5.09, -8.471], [-2.517, -1.457, -8.47], [-3.779, 0.724, -8.471], [-2.515, 2.906, -8.472], [-5.035, 2.907, -8.471], [-5.036, -1.453, -8.471], [-1.259, 0.73, -8.469], [-3.775, -0.729, -7.968], [-1.258, 3.637, -7.968], [-3.776, 3.632, -7.968], [-2.521, 1.451, -7.968], [-5.034, -2.906, -7.966], [-5.036, 1.454, -7.968], [-1.26, -0.725, -7.967], [-1.259, 3.634, -6.423], [-3.777, -0.727, -6.423], [-3.776, 3.634, -6.423], [-2.519, 1.455, -6.423], [-5.036, -2.907, -6.423], [-1.261, -0.726, -6.423], [-5.037, 1.453, -6.423], [-5.035, -0.0, -5.912], [-1.259, 2.18, -5.912], [-2.519, 0.001, -5.912], [-2.516, 4.362, -5.912], [-3.776, -2.181, -5.912], [-1.259, 6.541, -5.912], [-3.778, 2.18, -5.913], [-3.778, -2.182, -4.368], [-3.776, 2.179, -4.369], [-5.036, 0.002, -4.368], [-2.516, -0.001, -4.368], [-5.036, -4.361, -4.368], [-2.519, 4.36, -4.368], [-1.258, 2.182, -4.368], [-5.035, -1.452, -3.856], [-1.26, 5.088, -3.856], [-3.775, 0.726, -3.856], [-5.035, 2.906, -3.856], [-1.258, 0.728, -3.856], [-2.518, 2.907, -3.856], [-2.519, -1.455, -3.856], [-5.036, -1.454, -2.313], [-1.259, 5.088, -2.313], [-3.777, 0.727, -2.313], [-5.036, 2.907, -2.313], [-1.259, 0.727, -2.313], [-2.518, 2.907, -2.313], [-2.518, -1.454, -2.313], [-3.777, -0.727, -1.799], [-5.036, 1.454, -1.799], [-2.518, 1.454, -1.799], [-3.777, 3.634, -1.799], [-5.036, -2.907, -1.799], [-1.259, 3.634, -1.799], [-1.259, -0.727, -1.799], [-3.777, -0.727, -0.257], [-5.036, 1.454, -0.257], [-2.518, 1.454, -0.257], [-3.777, 3.634, -0.257], [-5.036, -2.907, -0.257], [-1.259, 3.634, -0.257], [-1.259, -0.727, -0.257], [-2.518, 0.0, 0.257], [-3.777, 2.18, 0.257], [-1.259, 2.18, 0.257], [-2.518, 4.361, 0.257], [-3.777, -2.18, 0.257], [-5.036, 0.0, 0.257], [-1.259, 6.541, 0.257], [-2.518, 0.0, 1.799], [-3.777, 2.18, 1.799], [-1.259, 2.18, 1.799], [-2.518, 4.361, 1.799], [-3.777, -2.18, 1.799], [-5.036, 0.0, 1.799], [-1.259, 6.541, 1.799], [-1.259, 0.727, 2.313], [-2.518, 2.907, 2.313], [-5.036, -1.454, 2.313], [-1.259, 5.088, 2.313], [-2.518, -1.454, 2.313], [-3.777, 0.727, 2.313], [-5.036, 2.907, 2.313], [-1.259, 0.727, 3.856], [-2.518, 2.908, 3.856], [-5.036, -1.454, 3.856], [-1.259, 5.088, 3.856], [-2.519, -1.453, 3.856], [-3.776, 0.728, 3.856], [-5.035, 2.908, 3.856], [-3.777, -0.726, 4.37], [-1.259, -0.727, 4.37], [-5.035, 1.454, 4.37], [-1.258, 3.634, 4.37], [-2.517, 1.454, 4.369], [-5.035, -2.908, 4.37], [-3.776, 3.634, 4.37], [-3.777, -0.727, 5.914], [-3.775, 3.634, 5.914], [-1.259, -0.726, 5.914], [-5.036, 1.454, 5.914], [-2.518, 1.454, 5.913], [-5.036, -2.906, 5.915], [-1.258, 3.634, 5.914], [-3.777, 2.18, 6.426], [-3.775, -2.181, 6.426], [-2.517, 4.361, 6.427], [-5.034, 0.0, 6.426], [-1.26, 2.181, 6.427], [-2.518, 0.0, 6.426], [0.0, 0.001, 6.426], [-1.262, 6.542, 7.971], [-5.033, -0.0, 7.971], [-3.776, 2.181, 7.971], [-3.777, -2.18, 7.971], [-1.258, 2.182, 7.972], [-2.516, 4.361, 7.971], [-2.518, -0.003, 7.971], [-1.256, 5.089, 8.472], [-1.261, 0.728, 8.473], [-5.034, -1.454, 8.474], [-5.036, 2.907, 8.473], [-3.775, 0.728, 8.474], [-2.517, -1.456, 8.472], [-2.518, 2.908, 8.474], [-3.852, -3.393, 12.281], [-2.019, 1.996, 12.822], [-1.305, -1.304, 12.415], [-4.518, -0.155, 12.929], [-3.34, -2.311, 15.276], [-0.815, -0.072, 15.28], [-3.957, 0.999, 15.954], [-1.468, 3.209, 15.804], [-4.139, -3.404, 18.438], [-1.646, -1.194, 18.338], [-4.892, -0.141, 19.178], [-2.351, 2.023, 19.196], [-1.656, 6.4, 21.589], [-4.153, 4.245, 21.578], [-1.081, 3.162, 22.31], [-3.605, 0.964, 22.351]]}}, {"contact_face": "(111)", "contact_strains_percent": [-5.7, -5.7], "area_angstrom2": 38.4, "formula": "C112N14Pb20", "electron_barrier_eV": 0.61, "hole_barrier_eV": 4.69, "interface_energy_J_per_m2": 3.14, "k_mesh": [6, 6, 1], "largest_force_eV_per_angstrom": 0.206, "relaxation_settled": false, "thickest_mixed_layer_angstrom": 0.0, "contact_atoms": 20, "contact_atoms_over_3.6_angstrom_from_the_semiconductors": 20, "structure_from_the_learned_potential": {"lattice_angstrom": [[-1.259, 6.541, 0.0], [-5.035, -4.361, 0.0], [-0.729, -3.363, 35.545]], "species": ["Pb", "Pb", "Pb", "Pb", "N", "N", "N", "N", "N", "N", "N", "C", "C", "C", "C", "C", "C", "C", "C", "C", "C", "C", "C", "C", "C", "C", "C", "C", "C", "C", "C", "C", "C", "C", "C", "C", "C", "C", "C", "C", "C", "C", "C", "C", "C", "C", "C", "C", "C", "C", "C", "C", "C", "C", "C", "C", "C", "C", "C", "C", "C", "C", "C", "C", "C", "C", "C", "C", "C", "C", "C", "C", "C", "C", "C", "C", "C", "C", "C", "C", "C", "C", "C", "C", "C", "C", "C", "C", "C", "C", "C", "C", "C", "C", "C", "C", "C", "C", "C", "C", "C", "C", "C", "C", "C", "C", "C", "C", "C", "C", "C", "C", "C", "C", "C", "C", "C", "C", "C", "C", "C", "C", "C", "N", "N", "N", "N", "N", "N", "N", "Pb", "Pb", "Pb", "Pb", "Pb", "Pb", "Pb", "Pb", "Pb", "Pb", "Pb", "Pb", "Pb", "Pb", "Pb", "Pb"], "cartesian_positions_angstrom": [[-3.06, 1.85, -11.791], [-6.22, 2.921, -11.737], [-5.589, -0.331, -11.712], [-3.727, 5.108, -11.208], [-1.26, 5.091, -8.464], [-3.774, 0.728, -8.465], [-5.033, -1.452, -8.465], [-5.031, 2.905, -8.468], [-2.512, -1.454, -8.47], [-1.253, 0.728, -8.465], [-2.513, 2.907, -8.465], [-1.248, -0.714, -7.945], [-1.254, 3.638, -7.945], [-2.513, 1.456, -7.945], [-5.031, -2.906, -7.944], [-3.782, -0.72, -7.943], [-3.773, 3.622, -7.948], [-5.033, 1.454, -7.949], [-1.258, -0.727, -6.415], [-1.259, 3.636, -6.417], [-5.034, -2.906, -6.415], [-2.518, 1.456, -6.417], [-5.035, 1.455, -6.417], [-3.774, 3.634, -6.417], [-3.774, -0.726, -6.416], [-5.034, 0.0, -5.904], [-3.774, 2.181, -5.904], [-6.294, 2.181, -5.903], [-2.518, 0.002, -5.903], [-3.776, -2.181, -5.904], [-2.516, 4.36, -5.904], [-1.258, 2.18, -5.904], [-3.774, 2.181, -4.365], [-5.036, 0.0, -4.365], [-2.516, 0.001, -4.363], [0.002, 0.001, -4.364], [-3.775, -2.179, -4.364], [-2.516, 4.361, -4.366], [-1.257, 2.18, -4.364], [-5.034, -1.453, -3.852], [-1.258, 5.089, -3.853], [-3.776, 0.728, -3.849], [-5.034, 2.909, -3.853], [-1.258, 0.727, -3.853], [-2.513, 2.908, -3.85], [-2.516, -1.454, -3.854], [-5.036, -1.454, -2.313], [-1.259, 5.088, -2.313], [-3.777, 0.727, -2.313], [-5.036, 2.907, -2.313], [-1.259, 0.727, -2.313], [-2.518, 2.907, -2.313], [-2.518, -1.454, -2.313], [-3.777, -0.727, -1.799], [-5.036, 1.454, -1.799], [-2.518, 1.454, -1.799], [-3.777, 3.634, -1.799], [-5.036, -2.907, -1.799], [-1.259, 3.634, -1.799], [-1.259, -0.727, -1.799], [-3.777, -0.727, -0.257], [-5.036, 1.454, -0.257], [-2.518, 1.454, -0.257], [-3.777, 3.634, -0.257], [-5.036, -2.907, -0.257], [-1.259, 3.634, -0.257], [-1.259, -0.727, -0.257], [-2.518, 0.0, 0.257], [-3.777, 2.18, 0.257], [-1.259, 2.18, 0.257], [-2.518, 4.361, 0.257], [-3.777, -2.18, 0.257], [-5.036, 0.0, 0.257], [-1.259, 6.541, 0.257], [-2.518, 0.0, 1.799], [-3.777, 2.18, 1.799], [-1.259, 2.18, 1.799], [-2.518, 4.361, 1.799], [-3.777, -2.18, 1.799], [-5.036, 0.0, 1.799], [-1.259, 6.541, 1.799], [-1.259, 0.727, 2.313], [-2.518, 2.907, 2.313], [-5.036, -1.454, 2.313], [-1.259, 5.088, 2.313], [-2.518, -1.454, 2.313], [-3.777, 0.727, 2.313], [-5.036, 2.907, 2.313], [-1.256, 0.726, 3.852], [-2.517, 2.905, 3.849], [-5.036, -1.454, 3.851], [-1.257, 5.085, 3.851], [-2.515, -1.456, 3.851], [-3.776, 0.725, 3.85], [-5.032, 2.905, 3.854], [-5.031, -2.907, 4.363], [-1.258, -0.728, 4.361], [-5.035, 1.451, 4.36], [-2.515, 1.452, 4.364], [-1.259, 3.632, 4.365], [-3.774, -0.728, 4.361], [-3.775, 3.632, 4.36], [-5.038, -2.903, 5.905], [-2.519, 1.456, 5.904], [-1.259, -0.726, 5.903], [-5.038, 1.455, 5.904], [-3.778, -0.726, 5.902], [-1.258, 3.638, 5.908], [-3.778, 3.633, 5.904], [-2.519, 0.002, 6.416], [-1.262, 6.545, 6.414], [-2.52, 4.363, 6.417], [-5.034, 0.001, 6.416], [-3.779, 2.18, 6.417], [-3.776, -2.177, 6.417], [-1.261, 2.184, 6.417], [-2.508, 4.356, 7.95], [-3.78, 2.18, 7.948], [-2.52, 0.011, 7.946], [-3.789, -2.185, 7.948], [-6.297, 2.18, 7.944], [-5.036, -0.0, 7.947], [-1.26, 2.184, 7.95], [-2.522, 2.907, 8.465], [-2.522, -1.451, 8.467], [-3.778, 0.727, 8.462], [-1.263, 0.73, 8.462], [-5.043, 2.907, 8.463], [-1.259, 5.089, 8.468], [-5.038, -1.453, 8.467], [-0.108, 0.897, 11.684], [-2.59, -1.338, 11.23], [-0.719, 4.166, 11.74], [-3.241, 1.956, 11.825], [-0.84, -0.858, 14.587], [-3.344, -3.034, 14.629], [-1.45, 2.411, 14.728], [-3.981, 0.22, 14.7], [-1.384, 4.104, 17.808], [-3.9, 1.916, 17.655], [-0.753, 0.794, 17.772], [-3.274, -1.363, 17.885], [-5.65, -1.873, 20.856], [-3.125, 0.317, 20.883], [-6.263, 1.402, 20.928], [-3.755, 3.578, 20.872]]}, "structure_relaxed_in_r2scan": {"lattice_angstrom": [[-1.259, 6.541, 0.0], [-5.035, -4.361, 0.0], [-0.096, -3.299, 37.468]], "species": ["Pb", "Pb", "Pb", "Pb", "N", "N", "N", "N", "N", "N", "N", "C", "C", "C", "C", "C", "C", "C", "C", "C", "C", "C", "C", "C", "C", "C", "C", "C", "C", "C", "C", "C", "C", "C", "C", "C", "C", "C", "C", "C", "C", "C", "C", "C", "C", "C", "C", "C", "C", "C", "C", "C", "C", "C", "C", "C", "C", "C", "C", "C", "C", "C", "C", "C", "C", "C", "C", "C", "C", "C", "C", "C", "C", "C", "C", "C", "C", "C", "C", "C", "C", "C", "C", "C", "C", "C", "C", "C", "C", "C", "C", "C", "C", "C", "C", "C", "C", "C", "C", "C", "C", "C", "C", "C", "C", "C", "C", "C", "C", "C", "C", "C", "C", "C", "C", "C", "C", "C", "C", "C", "C", "C", "C", "N", "N", "N", "N", "N", "N", "N", "Pb", "Pb", "Pb", "Pb", "Pb", "Pb", "Pb", "Pb", "Pb", "Pb", "Pb", "Pb", "Pb", "Pb", "Pb", "Pb"], "cartesian_positions_angstrom": [[-2.923, 1.886, -12.927], [-6.063, 2.952, -12.244], [-5.426, -0.327, -12.281], [-3.56, 5.162, -12.938], [-1.258, 5.088, -8.467], [-3.775, 0.727, -8.468], [-5.036, -1.454, -8.467], [-5.036, 2.908, -8.466], [-2.518, -1.453, -8.47], [-1.259, 0.727, -8.467], [-2.517, 2.907, -8.468], [-1.26, -0.728, -7.968], [-1.259, 3.634, -7.968], [-2.517, 1.454, -7.968], [-5.036, -2.907, -7.967], [-3.777, -0.727, -7.967], [-3.776, 3.636, -7.968], [-5.034, 1.453, -7.969], [-1.26, -0.728, -6.423], [-1.26, 3.634, -6.424], [-5.038, -2.908, -6.423], [-2.518, 1.454, -6.424], [-5.036, 1.454, -6.425], [-3.779, 3.635, -6.423], [-3.778, -0.727, -6.422], [-5.036, 0.001, -5.911], [-3.777, 2.181, -5.911], [-6.295, 2.179, -5.912], [-2.518, 0.0, -5.912], [-3.779, -2.181, -5.91], [-2.518, 4.359, -5.91], [-1.26, 2.18, -5.91], [-3.778, 2.18, -4.368], [-5.036, -0.001, -4.368], [-2.519, 0.0, -4.369], [-0.002, -0.0, -4.369], [-3.777, -2.18, -4.368], [-2.519, 4.361, -4.368], [-1.26, 2.181, -4.367], [-5.035, -1.454, -3.854], [-1.259, 5.087, -3.854], [-3.777, 0.726, -3.854], [-5.037, 2.907, -3.854], [-1.26, 0.726, -3.854], [-2.519, 2.907, -3.854], [-2.518, -1.453, -3.854], [-5.036, -1.454, -2.313], [-1.259, 5.088, -2.313], [-3.777, 0.727, -2.313], [-5.036, 2.907, -2.313], [-1.259, 0.727, -2.313], [-2.518, 2.907, -2.313], [-2.518, -1.454, -2.313], [-3.777, -0.727, -1.799], [-5.036, 1.454, -1.799], [-2.518, 1.454, -1.799], [-3.777, 3.634, -1.799], [-5.036, -2.907, -1.799], [-1.259, 3.634, -1.799], [-1.259, -0.727, -1.799], [-3.777, -0.727, -0.257], [-5.036, 1.454, -0.257], [-2.518, 1.454, -0.257], [-3.777, 3.634, -0.257], [-5.036, -2.907, -0.257], [-1.259, 3.634, -0.257], [-1.259, -0.727, -0.257], [-2.518, 0.0, 0.257], [-3.777, 2.18, 0.257], [-1.259, 2.18, 0.257], [-2.518, 4.361, 0.257], [-3.777, -2.18, 0.257], [-5.036, 0.0, 0.257], [-1.259, 6.541, 0.257], [-2.518, 0.0, 1.799], [-3.777, 2.18, 1.799], [-1.259, 2.18, 1.799], [-2.518, 4.361, 1.799], [-3.777, -2.18, 1.799], [-5.036, 0.0, 1.799], [-1.259, 6.541, 1.799], [-1.259, 0.727, 2.313], [-2.518, 2.907, 2.313], [-5.036, -1.454, 2.313], [-1.259, 5.088, 2.313], [-2.518, -1.454, 2.313], [-3.777, 0.727, 2.313], [-5.036, 2.907, 2.313], [-1.257, 0.727, 3.854], [-2.517, 2.908, 3.854], [-5.034, -1.453, 3.854], [-1.258, 5.088, 3.854], [-2.517, -1.453, 3.854], [-3.776, 0.728, 3.854], [-5.034, 2.908, 3.854], [-5.033, -2.907, 4.369], [-1.257, -0.727, 4.368], [-5.034, 1.454, 4.369], [-2.516, 1.454, 4.368], [-1.257, 3.634, 4.369], [-3.775, -0.726, 4.368], [-3.775, 3.635, 4.369], [-5.034, -2.907, 5.911], [-2.515, 1.453, 5.911], [-1.256, -0.726, 5.911], [-5.033, 1.454, 5.911], [-3.776, -0.726, 5.911], [-1.258, 3.635, 5.912], [-3.776, 3.633, 5.911], [-2.515, -0.001, 6.424], [-1.255, 6.541, 6.423], [-2.516, 4.361, 6.424], [-5.034, 0.0, 6.424], [-3.774, 2.18, 6.424], [-3.776, -2.18, 6.424], [-1.257, 2.18, 6.424], [-2.519, 4.361, 7.968], [-3.776, 2.18, 7.968], [-2.518, -0.002, 7.968], [-3.777, -2.18, 7.968], [-6.294, 2.18, 7.968], [-5.036, 0.0, 7.968], [-1.259, 2.18, 7.968], [-2.518, 2.906, 8.47], [-2.519, -1.454, 8.47], [-3.777, 0.727, 8.47], [-1.258, 0.726, 8.469], [-5.035, 2.906, 8.469], [-1.259, 5.087, 8.47], [-5.036, -1.452, 8.47], [-0.552, 0.84, 13.062], [-3.024, -1.397, 12.315], [-1.157, 4.14, 13.018], [-3.541, 1.913, 12.343], [-0.332, -0.645, 16.106], [-2.83, -2.871, 15.212], [-1.029, 2.576, 15.963], [-3.448, 0.393, 15.285], [-1.243, 4.024, 19.173], [-3.795, 1.895, 18.474], [-0.6, 0.763, 19.194], [-3.175, -1.346, 18.382], [-5.9, -1.931, 22.319], [-3.404, 0.235, 21.574], [-6.526, 1.332, 22.316], [-3.998, 3.521, 21.571]]}}], "notes_on_the_results": {"notes": ["the relaxation of cells 2 and 3 stopped before it had settled, so those values aren't a fully relaxed interface's"]}, "run_times": ["structure search with the learned potential PET-MAD, 3 runs (146 to 186 atoms): 1,546 to 1,990 s each on 16 vCPUs (AMD EPYC).", "r²SCAN relaxation in our DFT code, 3 runs (146 to 186 atoms): 256 to 408 s each on 16 vCPUs (AMD EPYC).", "r²SCAN single point in our DFT code, 3 runs (146 to 186 atoms): 357 to 617 s each on 16 vCPUs (AMD EPYC)."]}